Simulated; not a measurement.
{"formula": "SrAs2Se4", "space_group": "P1", "property": "Bader charges", "method": {"name": "r²SCAN+rVV10, with Bader's analysis of the density", "program": "our DFT code", "known_error": "In our tests on over 100 crystals, our DFT code's and VASP's mean charges of an element differed by 0.01 e in the median, and by about 0.3 e at most, in perchlorates, where our DFT code's match a calculation with all the electrons."}, "notes": ["Sites are numbered by element in the order of the structure's list, and are given only where an element's atoms differ by 0.05 e or more.", "A Bader charge is not an oxidation state: in a salt it's usually smaller, and in an alloy it also counts how the atoms share the space.", "Our own script averages the atoms' charges, and gives any maximum of the density on a bond between two like atoms of a non-metal or metalloid to those atoms."], "caution": "The crystal's structure or ground state is in some doubt; see the notes after the results.", "structure": {"cell": {"a": 5.863, "b": 6.089, "c": 6.121, "alpha": 104.9, "beta": 90.38, "gamma": 108.14}, "sites": [["Sr", "1a", 0, 0, 0], ["As", "1a", 0.41, 0.8552, 0.4357], ["As", "1a", 0.7546, 0.4129, 0.2772], ["Se", "1a", -0.0083, 0.8576, 0.4705], ["Se", "1a", 0.3535, 0.4349, 0.3967], ["Se", "1a", 0.4632, 0.8897, 0.0637], ["Se", "1a", 0.8084, 0.4212, 0.905]], "relaxed_in": "r²SCAN+rVV10", "starting_structure": "a calculated one from the Alexandria database"}, "values": {"mean_charges_e": {"Sr": 1.53, "As": 0.52, "Se": -0.64}, "charges_of_unlike_sites_e": {"As1": 0.55, "As2": 0.49, "Se1": -0.65, "Se2": -0.49, "Se3": -0.72, "Se4": -0.72}, "mean_basin_volumes_Å3": {"Sr": 19.7, "As": 22.0, "Se": 33.9}}, "ground_state": {"method": "r²SCAN+rVV10", "program": "our DFT code", "energy_above_hull_meV_per_atom": 72, "magnetic_order": "none"}, "notes_on_the_results": {"notes": ["The remaining notes are on the crystal's structure and ground state.", "At its size, the gap in r²SCAN+rVV10 is typically 20 to 40% too narrow, by our tests, and can be under half the real one."]}, "run_times": {"this_property": ["Our DFT code, r²SCAN+rVV10 single point with Bader charges (7 atoms, 210 k-points): 18 s on 16 vCPUs (AMD EPYC)."]}}